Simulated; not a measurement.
{"material": "monolayer MoSe₂ on MoSi₂(110)", "family": "contacts to monolayer semiconductors", "design": {"channel": "MoSe2", "contact": "MoSi2", "face": null}, "system": "monolayer MoSe₂ on MoSi₂(110)", "channel": "MoSe₂", "contact": "MoSi₂", "contact_structure": "C11b", "contact_face": "(110)", "method": "One unstrained sheet on a slab of the contact, relaxed in r²SCAN+rVV10 by our DFT code, with 0.1 eV of Gaussian smearing, from a structure that the learned potential PET-MAD had chosen and relaxed. The free sheet's HSE06 band edges, with spin–orbit shifts from r²SCAN in VASP, are placed by the electrostatic potential at the sheet's innermost atoms. The values are the cells' weighted mean.", "check_against_measurements": {"summary": "Against published spectra of 18 monolayers on clean conductors (such as those of Bruix et al.), hole barriers were 0.20 eV off (root mean square, and 0.64 at worst), and the change from one channel to another 0.13 eV off, while three monolayer transistors' electron barriers (Xing et al. and Liu et al.) were 0.16 to 0.63 eV under the calculated ones. The change from one contact to another is much less sure: in those spectra it was 0.23 eV off, no better than predicting no change (0.20), and in devices, mostly of thicker flakes that were calculated as one sheet, it was 0.34 eV off against 0.42, a gain that rests on one laboratory's series, with only 5 of 14 large calculated changes measured at half their size or more. One more measured contact gave no result, as its relaxation didn't settle. A later comparison, with one spectrum each of MoSSe, WSSe, PtTe₂, phosphorene, arsenene and PbI₂ (such as that of Sakano et al.), was worse: their hole barriers were 0.38 eV off (0.73 for phosphorene), and a change of channel 0.41 eV, against 0.73 for predicting none. Beyond those, only the dichalcogenides of Mo and W, PtSe₂, InSe and GaSe were compared. The other properties, the metallic compounds and most of the other contacts weren't.", "properties": {"electron barrier": {"bar": "missed, with an error of 0.23 eV in a change of contact in spectra, against 0.20 for predicting no change, though it met the bar in devices and, over all the spectra, for a change of channel", "least_change_taken_as_resolved": "0.45 eV"}, "hole barrier": {"bar": "missed, with an error of 0.23 eV in a change of contact in spectra, against 0.20 for predicting no change, though it met the bar in devices and, over all the spectra, for a change of channel", "least_change_taken_as_resolved": "0.45 eV"}}, "failed": {"a barrier's change between two contacts, against spectra": "an error in a change of 0.23 eV, against a bar of 0.40 and 0.20 for predicting no change, though it beat that against devices"}}, "limits": "This is an ideal, clean and static contact to an undoped sheet, unlike a metal that is evaporated straight onto one. The free sheet's edges are moved rigidly, which leaves out the contact's screening of the gap and the mixing of their states. Barriers read from transistors can be far lower. Only pure Fe, Co and Ni have spin, and no charge density wave is looked for, though a contact's free top layer can relax into one. The sheet can shift one thin slab's work function by up to about 0.3 eV.", "caution": "Some of these results are doubtful; see the notes after them.", "definitions": "The electron barrier is the sheet's conduction edge less the Fermi level, and the hole barrier the Fermi level less its valence edge. The spacing is between the two facing planes of atoms. The work of separation parts the two without letting either relax.", "free_sheet": {"structure": "2H", "lattice_A": [3.304, 3.304], "ionisation_energy_eV": 5.622, "electron_affinity_eV": 3.817}, "values": {"electron_barrier_eV": 0.54, "hole_barrier_eV": 1.265, "work_function_of_slab_underside_eV": 4.144, "vacuum_level_change_on_adding_sheet_eV": 0.193, "rigid_work_of_separation_J_per_m2": 0.754, "spacing_between_outer_planes_A": 2.853}, "cells": [{"contact_thickness": "4 planes", "contact_strains": [-0.0016, -0.004], "area_A2": 122.88, "weight": 0.5, "values": {"electron_barrier_eV": 0.541, "hole_barrier_eV": 1.264, "work_function_of_slab_underside_eV": 4.162, "vacuum_level_change_on_adding_sheet_eV": 0.178, "rigid_work_of_separation_J_per_m2": 0.743, "spacing_between_outer_planes_A": 2.866}, "largest_force_eV_per_A": 0.035, "structure_from_learned_potential": {"cell_A": [[-3.304, 11.444, 0.0], [-8.259, -8.583, 0.0], [0.0, 0.0, 27.068]], "symbols": ["Mo", "Se", "Se", "Mo", "Se", "Se", "Mo", "Se", "Se", "Mo", "Se", "Se", "Mo", "Se", "Se", "Mo", "Se", "Se", "Mo", "Se", "Se", "Mo", "Se", "Se", "Mo", "Se", "Se", "Mo", "Se", "Se", "Mo", "Se", "Se", "Mo", "Se", "Se", "Mo", "Se", "Se", "Mo", "Mo", "Mo", "Mo", "Mo", "Mo", "Mo", "Si", "Si", "Si", "Si", "Si", "Si", "Si", "Si", "Si", "Si", "Si", "Si", "Si", "Si", "Mo", "Mo", "Mo", "Mo", "Mo", "Mo", "Mo", "Si", "Si", "Si", "Si", "Si", "Si", "Si", "Si", "Si", "Si", "Si", "Si", "Si", "Si", "Mo", "Mo", "Mo", "Mo", "Mo", "Mo", "Mo", "Si", "Si", "Si", "Si", "Si", "Si", "Si", "Si", "Si", "Si", "Si", "Si", "Si", "Si", "Mo", "Mo", "Mo", "Mo", "Mo", "Mo", "Mo", "Si", "Si", "Si", "Si", "Si", "Si", "Si", "Si", "Si", "Si", "Si", "Si", "Si", "Si"], "positions_A": [[-13.968, -3.367, 18.183], [-14.036, -1.454, 19.812], [-13.884, -1.424, 16.448], [-15.649, -0.49, 18.104], [-15.631, 1.315, 19.916], [-15.663, 1.543, 16.556], [-17.285, 2.351, 18.349], [-17.278, 4.251, 20.035], [-17.295, 4.263, 16.756], [-12.316, -0.498, 18.28], [-12.356, 1.376, 19.995], [-12.294, 1.453, 16.702], [-13.994, 2.353, 18.32], [-13.976, 4.24, 20.026], [-13.973, 4.276, 16.725], [-15.626, 5.214, 18.371], [-15.688, 7.163, 19.97], [-15.539, 7.073, 16.666], [-10.671, 2.356, 18.389], [-10.611, 4.305, 19.981], [-10.726, 4.202, 16.691], [-12.323, 5.214, 18.362], [-12.303, 7.13, 20.011], [-12.358, 7.123, 16.717], [-13.977, 8.08, 18.364], [-14.029, 9.99, 20.026], [-13.918, 9.984, 16.719], [-7.37, 2.357, 18.371], [-7.348, 4.33, 19.906], [-7.348, 4.147, 16.542], [-9.004, 5.201, 18.202], [-8.963, 7.112, 19.836], [-9.139, 7.097, 16.454], [-10.674, 8.073, 18.297], [-10.652, 9.943, 20.022], [-10.707, 10.018, 16.72], [-12.329, 10.935, 18.416], [-12.319, 12.86, 20.068], [-12.329, 12.828, 16.77], [0.001, 0.0, 13.686], [-2.608, 3.68, 13.685], [-4.464, -0.452, 13.735], [-6.338, -4.488, 13.771], [-5.218, 7.338, 13.773], [-7.089, 3.308, 13.733], [-8.964, -0.822, 13.675], [-9.443, 4.382, 13.72], [-8.712, -3.393, 13.753], [-2.341, 1.099, 13.747], [-4.227, -2.993, 13.705], [-3.044, 8.858, 13.746], [-4.943, 4.771, 13.71], [-6.828, 0.698, 13.75], [-7.329, 5.854, 13.716], [-6.621, -1.909, 13.73], [-8.517, -5.988, 13.748], [-2.11, -1.524, 13.727], [-9.22, 1.764, 13.739], [-2.848, 6.257, 13.741], [-4.734, 2.162, 13.739], [-10.265, 1.022, 11.504], [-1.298, 1.839, 11.504], [-3.186, -2.248, 11.504], [-8.377, 5.109, 11.504], [-3.894, 5.518, 11.504], [-5.781, 1.43, 11.504], [-7.669, -2.657, 11.504], [-8.129, 2.529, 11.525], [-7.421, -5.237, 11.525], [-1.05, -0.741, 11.525], [-6.241, 6.616, 11.525], [-10.017, -1.558, 11.525], [-3.646, 2.938, 11.525], [-5.533, -1.15, 11.525], [-6.03, 4.011, 11.525], [-5.322, -3.755, 11.525], [-10.513, 3.602, 11.525], [-4.142, 8.098, 11.525], [-7.917, -0.077, 11.525], [-1.546, 4.419, 11.525], [-3.434, 0.332, 11.525], [-8.967, -0.817, 9.268], [0.0, 0.0, 9.268], [-5.192, 7.357, 9.268], [-7.079, 3.27, 9.268], [-2.596, 3.678, 9.268], [-4.484, -0.409, 9.268], [-6.371, -4.496, 9.268], [-6.831, 0.69, 9.234], [-9.427, 4.368, 9.234], [-3.056, 8.864, 9.234], [-4.943, 4.777, 9.234], [-8.719, -3.397, 9.234], [-2.348, 1.098, 9.234], [-4.235, -2.989, 9.234], [-4.732, 2.171, 9.234], [-7.327, 5.85, 9.234], [-9.215, 1.763, 9.234], [-2.844, 6.258, 9.234], [-6.62, -1.916, 9.234], [-8.507, -6.003, 9.234], [-2.136, -1.507, 9.234], [-7.669, -2.657, 7.077], [-10.265, 1.022, 7.077], [-3.894, 5.518, 7.077], [-5.781, 1.43, 7.077], [-1.298, 1.839, 7.077], [-3.186, -2.248, 7.077], [-8.377, 5.109, 7.077], [-5.533, -1.15, 7.0], [-8.129, 2.529, 7.0], [-10.017, -1.558, 7.0], [-3.646, 2.938, 7.0], [-7.421, -5.237, 7.0], [-1.05, -0.741, 7.0], [-6.241, 6.616, 7.0], [-3.434, 0.332, 7.0], [-6.03, 4.011, 7.0], [-7.917, -0.077, 7.0], [-1.546, 4.419, 7.0], [-5.322, -3.755, 7.0], [-10.513, 3.602, 7.0], [-4.142, 8.098, 7.0]]}, "structure_after_dft": {"cell_A": [[-3.304, 11.444, 0.0], [-8.259, -8.583, 0.0], [0.0, 0.0, 27.068]], "symbols": ["Mo", "Se", "Se", "Mo", "Se", "Se", "Mo", "Se", "Se", "Mo", "Se", "Se", "Mo", "Se", "Se", "Mo", "Se", "Se", "Mo", "Se", "Se", "Mo", "Se", "Se", "Mo", "Se", "Se", "Mo", "Se", "Se", "Mo", "Se", "Se", "Mo", "Se", "Se", "Mo", "Se", "Se", "Mo", "Mo", "Mo", "Mo", "Mo", "Mo", "Mo", "Si", "Si", "Si", "Si", "Si", "Si", "Si", "Si", "Si", "Si", "Si", "Si", "Si", "Si", "Mo", "Mo", "Mo", "Mo", "Mo", "Mo", "Mo", "Si", "Si", "Si", "Si", "Si", "Si", "Si", "Si", "Si", "Si", "Si", "Si", "Si", "Si", "Mo", "Mo", "Mo", "Mo", "Mo", "Mo", "Mo", "Si", "Si", "Si", "Si", "Si", "Si", "Si", "Si", "Si", "Si", "Si", "Si", "Si", "Si", "Mo", "Mo", "Mo", "Mo", "Mo", "Mo", "Mo", "Si", "Si", "Si", "Si", "Si", "Si", "Si", "Si", "Si", "Si", "Si", "Si", "Si", "Si"], "positions_A": [[-13.954, -3.385, 18.16], [-14.026, -1.459, 19.78], [-13.888, -1.433, 16.444], [-15.64, -0.486, 18.077], [-15.617, 1.31, 19.888], [-15.689, 1.563, 16.526], [-17.288, 2.357, 18.359], [-17.262, 4.249, 20.049], [-17.296, 4.253, 16.743], [-12.304, -0.508, 18.25], [-12.342, 1.369, 19.964], [-12.298, 1.438, 16.652], [-13.98, 2.35, 18.3], [-13.945, 4.239, 19.99], [-13.985, 4.26, 16.699], [-15.621, 5.2, 18.367], [-15.67, 7.16, 19.943], [-15.524, 7.052, 16.634], [-10.665, 2.342, 18.355], [-10.604, 4.298, 19.928], [-10.699, 4.176, 16.623], [-12.31, 5.205, 18.308], [-12.295, 7.111, 19.968], [-12.352, 7.129, 16.651], [-13.963, 8.071, 18.334], [-14.02, 9.978, 19.994], [-13.912, 9.976, 16.674], [-7.355, 2.34, 18.38], [-7.336, 4.327, 19.877], [-7.318, 4.098, 16.504], [-8.987, 5.182, 18.169], [-8.957, 7.103, 19.794], [-9.125, 7.094, 16.449], [-10.678, 8.072, 18.274], [-10.659, 9.934, 20.012], [-10.699, 10.025, 16.707], [-12.321, 10.933, 18.396], [-12.326, 12.852, 20.052], [-12.305, 12.829, 16.753], [0.004, 0.008, 13.701], [-2.625, 3.68, 13.718], [-4.461, -0.472, 13.78], [-6.337, -4.479, 13.774], [-5.22, 7.339, 13.777], [-7.095, 3.333, 13.782], [-8.961, -0.819, 13.693], [-9.446, 4.394, 13.742], [-8.705, -3.388, 13.786], [-2.338, 1.106, 13.817], [-4.231, -3.001, 13.696], [-3.028, 8.875, 13.759], [-4.945, 4.77, 13.711], [-6.822, 0.72, 13.788], [-7.333, 5.866, 13.699], [-6.638, -1.902, 13.739], [-8.538, -5.999, 13.76], [-2.108, -1.531, 13.745], [-9.224, 1.75, 13.802], [-2.858, 6.253, 13.782], [-4.74, 2.133, 13.774], [-10.265, 1.022, 11.517], [-1.298, 1.839, 11.517], [-3.186, -2.248, 11.517], [-8.377, 5.109, 11.517], [-3.894, 5.518, 11.517], [-5.781, 1.43, 11.517], [-7.669, -2.657, 11.517], [-8.129, 2.529, 11.541], [-7.421, -5.237, 11.541], [-1.05, -0.741, 11.541], [-6.241, 6.616, 11.541], [-10.017, -1.558, 11.541], [-3.646, 2.938, 11.541], [-5.533, -1.15, 11.541], [-6.03, 4.011, 11.541], [-5.322, -3.755, 11.541], [-10.513, 3.602, 11.541], [-4.142, 8.098, 11.541], [-7.917, -0.077, 11.541], [-1.546, 4.419, 11.541], [-3.434, 0.332, 11.541], [-8.967, -0.817, 9.282], [0.0, 0.0, 9.282], [-5.192, 7.357, 9.282], [-7.079, 3.27, 9.282], [-2.596, 3.678, 9.282], [-4.484, -0.409, 9.282], [-6.371, -4.496, 9.282], [-6.831, 0.69, 9.243], [-9.427, 4.368, 9.243], [-3.056, 8.864, 9.243], [-4.943, 4.777, 9.243], [-8.719, -3.397, 9.243], [-2.348, 1.098, 9.243], [-4.235, -2.989, 9.243], [-4.732, 2.171, 9.243], [-7.327, 5.85, 9.243], [-9.215, 1.763, 9.243], [-2.844, 6.258, 9.243], [-6.62, -1.916, 9.243], [-8.507, -6.003, 9.243], [-2.136, -1.507, 9.243], [-7.669, -2.657, 7.083], [-10.265, 1.022, 7.083], [-3.894, 5.518, 7.083], [-5.781, 1.43, 7.083], [-1.298, 1.839, 7.083], [-3.186, -2.248, 7.083], [-8.377, 5.109, 7.083], [-5.533, -1.15, 7.017], [-8.129, 2.529, 7.017], [-10.017, -1.558, 7.017], [-3.646, 2.938, 7.017], [-7.421, -5.237, 7.017], [-1.05, -0.741, 7.017], [-6.241, 6.616, 7.017], [-3.434, 0.332, 7.017], [-6.03, 4.011, 7.017], [-7.917, -0.077, 7.017], [-1.546, 4.419, 7.017], [-5.322, -3.755, 7.017], [-10.513, 3.602, 7.017], [-4.142, 8.098, 7.017]]}}, {"contact_thickness": "5 planes", "contact_strains": [-0.0016, -0.004], "area_A2": 122.88, "weight": 0.5, "values": {"electron_barrier_eV": 0.54, "hole_barrier_eV": 1.265, "work_function_of_slab_underside_eV": 4.126, "vacuum_level_change_on_adding_sheet_eV": 0.209, "rigid_work_of_separation_J_per_m2": 0.765, "spacing_between_outer_planes_A": 2.839}, "largest_force_eV_per_A": 0.015, "structure_from_learned_potential": {"cell_A": [[-3.304, 11.444, 0.0], [-8.259, -8.583, 0.0], [0.0, 0.0, 29.348]], "symbols": ["Mo", "Se", "Se", "Mo", "Se", "Se", "Mo", "Se", "Se", "Mo", "Se", "Se", "Mo", "Se", "Se", "Mo", "Se", "Se", "Mo", "Se", "Se", "Mo", "Se", "Se", "Mo", "Se", "Se", "Mo", "Se", "Se", "Mo", "Se", "Se", "Mo", "Se", "Se", "Mo", "Se", "Se", "Mo", "Mo", "Mo", "Mo", "Mo", "Mo", "Mo", "Si", "Si", "Si", "Si", "Si", "Si", "Si", "Si", "Si", "Si", "Si", "Si", "Si", "Si", "Mo", "Mo", "Mo", "Mo", "Mo", "Mo", "Mo", "Si", "Si", "Si", "Si", "Si", "Si", "Si", "Si", "Si", "Si", "Si", "Si", "Si", "Si", "Mo", "Mo", "Mo", "Mo", "Mo", "Mo", "Mo", "Si", "Si", "Si", "Si", "Si", "Si", "Si", "Si", "Si", "Si", "Si", "Si", "Si", "Si", "Mo", "Mo", "Mo", "Mo", "Mo", "Mo", "Mo", "Si", "Si", "Si", "Si", "Si", "Si", "Si", "Si", "Si", "Si", "Si", "Si", "Si", "Si", "Mo", "Mo", "Mo", "Mo", "Mo", "Mo", "Mo", "Si", "Si", "Si", "Si", "Si", "Si", "Si", "Si", "Si", "Si", "Si", "Si", "Si", "Si"], "positions_A": [[-18.235, -2.555, 20.652], [-18.216, -0.581, 22.188], [-18.212, -0.763, 18.826], [-19.87, 0.289, 20.481], [-19.828, 2.2, 22.115], [-20.001, 2.187, 18.735], [-21.54, 3.162, 20.575], [-21.517, 5.031, 22.302], [-21.571, 5.107, 19.0], [-16.575, 0.308, 20.468], [-16.642, 2.218, 22.099], [-16.488, 2.248, 18.729], [-18.252, 3.181, 20.387], [-18.236, 4.986, 22.199], [-18.268, 5.214, 18.842], [-19.891, 6.023, 20.63], [-19.885, 7.923, 22.318], [-19.901, 7.934, 19.038], [-14.923, 3.172, 20.563], [-14.961, 5.049, 22.276], [-14.902, 5.121, 18.984], [-16.599, 6.025, 20.603], [-16.581, 7.912, 22.307], [-16.581, 7.948, 19.007], [-18.233, 8.886, 20.654], [-18.294, 10.835, 22.253], [-18.149, 10.746, 18.952], [-11.63, 3.163, 20.696], [-11.622, 5.087, 22.348], [-11.63, 5.056, 19.05], [-13.276, 6.027, 20.669], [-13.217, 7.976, 22.26], [-13.332, 7.874, 18.968], [-14.929, 8.886, 20.641], [-14.908, 10.801, 22.29], [-14.966, 10.794, 18.996], [-16.583, 11.752, 20.646], [-16.633, 13.661, 22.307], [-16.525, 13.655, 19.002], [0.004, -0.004, 15.944], [-2.594, 3.68, 15.956], [-4.51, -0.428, 16.042], [-6.381, -4.459, 16.002], [-5.202, 7.358, 15.954], [-7.061, 3.228, 16.003], [-8.934, -0.81, 16.04], [-9.423, 4.377, 16.031], [-8.734, -3.384, 16.0], [-2.335, 1.093, 16.027], [-4.233, -2.996, 15.99], [-3.049, 8.87, 16.033], [-4.935, 4.778, 16.029], [-6.822, 0.686, 15.986], [-7.329, 5.84, 16.02], [-6.621, -1.913, 15.997], [-8.513, -6.002, 16.019], [-2.14, -1.51, 16.024], [-9.218, 1.77, 16.01], [-2.854, 6.274, 16.028], [-4.706, 2.155, 16.009], [-10.265, 1.022, 13.771], [-1.298, 1.839, 13.771], [-3.186, -2.248, 13.771], [-8.377, 5.109, 13.771], [-3.894, 5.518, 13.771], [-5.781, 1.43, 13.771], [-7.669, -2.657, 13.771], [-8.129, 2.529, 13.798], [-7.421, -5.237, 13.798], [-1.05, -0.741, 13.798], [-6.241, 6.616, 13.798], [-10.017, -1.558, 13.798], [-3.646, 2.938, 13.798], [-5.533, -1.15, 13.798], [-6.03, 4.011, 13.798], [-5.322, -3.755, 13.798], [-10.513, 3.602, 13.798], [-4.142, 8.098, 13.798], [-7.917, -0.077, 13.798], [-1.546, 4.419, 13.798], [-3.434, 0.332, 13.798], [-8.967, -0.817, 11.525], [0.0, 0.0, 11.525], [-5.192, 7.357, 11.525], [-7.079, 3.27, 11.525], [-2.596, 3.678, 11.525], [-4.484, -0.409, 11.525], [-6.371, -4.496, 11.525], [-6.831, 0.69, 11.516], [-9.427, 4.368, 11.516], [-3.056, 8.864, 11.516], [-4.943, 4.777, 11.516], [-8.719, -3.397, 11.516], [-2.348, 1.098, 11.516], [-4.235, -2.989, 11.516], [-4.732, 2.171, 11.516], [-7.327, 5.85, 11.516], [-9.215, 1.763, 11.516], [-2.844, 6.258, 11.516], [-6.62, -1.916, 11.516], [-8.507, -6.003, 11.516], [-2.136, -1.507, 11.516], [-7.669, -2.657, 9.279], [-10.265, 1.022, 9.279], [-3.894, 5.518, 9.279], [-5.781, 1.43, 9.279], [-1.298, 1.839, 9.279], [-3.186, -2.248, 9.279], [-8.377, 5.109, 9.279], [-5.533, -1.15, 9.244], [-8.129, 2.529, 9.244], [-10.017, -1.558, 9.244], [-3.646, 2.938, 9.244], [-7.421, -5.237, 9.244], [-1.05, -0.741, 9.244], [-6.241, 6.616, 9.244], [-3.434, 0.332, 9.244], [-6.03, 4.011, 9.244], [-7.917, -0.077, 9.244], [-1.546, 4.419, 9.244], [-5.322, -3.755, 9.244], [-10.513, 3.602, 9.244], [-4.142, 8.098, 9.244], [-6.371, -4.496, 7.088], [-8.967, -0.817, 7.088], [-2.596, 3.678, 7.088], [-4.484, -0.409, 7.088], [0.0, 0.0, 7.088], [-5.192, 7.357, 7.088], [-7.079, 3.27, 7.088], [-4.235, -2.989, 7.0], [-6.831, 0.69, 7.0], [-8.719, -3.397, 7.0], [-2.348, 1.098, 7.0], [-9.427, 4.368, 7.0], [-3.056, 8.864, 7.0], [-4.943, 4.777, 7.0], [-2.136, -1.507, 7.0], [-4.732, 2.171, 7.0], [-6.62, -1.916, 7.0], [-8.507, -6.003, 7.0], [-7.327, 5.85, 7.0], [-9.215, 1.763, 7.0], [-2.844, 6.258, 7.0]]}, "structure_after_dft": {"cell_A": [[-3.304, 11.444, 0.0], [-8.259, -8.583, 0.0], [0.0, 0.0, 29.348]], "symbols": ["Mo", "Se", "Se", "Mo", "Se", "Se", "Mo", "Se", "Se", "Mo", "Se", "Se", "Mo", "Se", "Se", "Mo", "Se", "Se", "Mo", "Se", "Se", "Mo", "Se", "Se", "Mo", "Se", "Se", "Mo", "Se", "Se", "Mo", "Se", "Se", "Mo", "Se", "Se", "Mo", "Se", "Se", "Mo", "Mo", "Mo", "Mo", "Mo", "Mo", "Mo", "Si", "Si", "Si", "Si", "Si", "Si", "Si", "Si", "Si", "Si", "Si", "Si", "Si", "Si", "Mo", "Mo", "Mo", "Mo", "Mo", "Mo", "Mo", "Si", "Si", "Si", "Si", "Si", "Si", "Si", "Si", "Si", "Si", "Si", "Si", "Si", "Si", "Mo", "Mo", "Mo", "Mo", "Mo", "Mo", "Mo", "Si", "Si", "Si", "Si", "Si", "Si", "Si", "Si", "Si", "Si", "Si", "Si", "Si", "Si", "Mo", "Mo", "Mo", "Mo", "Mo", "Mo", "Mo", "Si", "Si", "Si", "Si", "Si", "Si", "Si", "Si", "Si", "Si", "Si", "Si", "Si", "Si", "Mo", "Mo", "Mo", "Mo", "Mo", "Mo", "Mo", "Si", "Si", "Si", "Si", "Si", "Si", "Si", "Si", "Si", "Si", "Si", "Si", "Si", "Si"], "positions_A": [[-18.225, -2.58, 20.63], [-18.205, -0.596, 22.128], [-18.185, -0.828, 18.748], [-19.855, 0.255, 20.418], [-19.825, 2.179, 22.041], [-19.994, 2.172, 18.704], [-21.548, 3.151, 20.528], [-21.526, 5.011, 22.265], [-21.573, 5.101, 18.959], [-16.564, 0.272, 20.41], [-16.639, 2.199, 22.033], [-16.493, 2.231, 18.701], [-18.249, 3.18, 20.328], [-18.228, 4.971, 22.142], [-18.298, 5.229, 18.773], [-19.897, 6.016, 20.607], [-19.872, 7.909, 22.296], [-19.911, 7.912, 18.989], [-14.913, 3.151, 20.512], [-14.954, 5.029, 22.223], [-14.908, 5.091, 18.913], [-16.592, 6.008, 20.554], [-16.556, 7.901, 22.24], [-16.592, 7.918, 18.953], [-18.232, 8.86, 20.614], [-18.281, 10.818, 22.194], [-18.128, 10.715, 18.887], [-11.627, 3.146, 20.651], [-11.631, 5.068, 22.305], [-11.614, 5.043, 19.009], [-13.276, 5.999, 20.61], [-13.212, 7.958, 22.18], [-13.31, 7.83, 18.876], [-14.918, 8.865, 20.56], [-14.901, 10.769, 22.224], [-14.962, 10.792, 18.903], [-16.57, 11.731, 20.591], [-16.627, 13.636, 22.254], [-16.525, 13.633, 18.93], [0.012, -0.001, 15.965], [-2.589, 3.692, 15.972], [-4.514, -0.429, 16.051], [-6.391, -4.43, 16.058], [-5.225, 7.358, 15.993], [-7.054, 3.202, 16.056], [-8.931, -0.799, 16.048], [-9.422, 4.396, 16.074], [-8.743, -3.37, 16.02], [-2.316, 1.113, 16.048], [-4.24, -2.998, 15.99], [-3.044, 8.876, 16.07], [-4.934, 4.784, 16.102], [-6.827, 0.676, 15.974], [-7.335, 5.81, 16.057], [-6.623, -1.9, 15.977], [-8.513, -6.015, 16.089], [-2.148, -1.511, 16.071], [-9.23, 1.777, 16.018], [-2.876, 6.266, 16.041], [-4.695, 2.148, 16.031], [-10.265, 1.022, 13.793], [-1.298, 1.839, 13.793], [-3.186, -2.248, 13.793], [-8.377, 5.109, 13.793], [-3.894, 5.518, 13.793], [-5.781, 1.43, 13.793], [-7.669, -2.657, 13.793], [-8.129, 2.529, 13.819], [-7.421, -5.237, 13.819], [-1.05, -0.741, 13.819], [-6.241, 6.616, 13.819], [-10.017, -1.558, 13.819], [-3.646, 2.938, 13.819], [-5.533, -1.15, 13.819], [-6.03, 4.011, 13.819], [-5.322, -3.755, 13.819], [-10.513, 3.602, 13.819], [-4.142, 8.098, 13.819], [-7.917, -0.077, 13.819], [-1.546, 4.419, 13.819], [-3.434, 0.332, 13.819], [-8.967, -0.817, 11.547], [0.0, 0.0, 11.547], [-5.192, 7.357, 11.547], [-7.079, 3.27, 11.547], [-2.596, 3.678, 11.547], [-4.484, -0.409, 11.547], [-6.371, -4.496, 11.547], [-6.831, 0.69, 11.541], [-9.427, 4.368, 11.541], [-3.056, 8.864, 11.541], [-4.943, 4.777, 11.541], [-8.719, -3.397, 11.541], [-2.348, 1.098, 11.541], [-4.235, -2.989, 11.541], [-4.732, 2.171, 11.541], [-7.327, 5.85, 11.541], [-9.215, 1.763, 11.541], [-2.844, 6.258, 11.541], [-6.62, -1.916, 11.541], [-8.507, -6.003, 11.541], [-2.136, -1.507, 11.541], [-7.669, -2.657, 9.299], [-10.265, 1.022, 9.299], [-3.894, 5.518, 9.299], [-5.781, 1.43, 9.299], [-1.298, 1.839, 9.299], [-3.186, -2.248, 9.299], [-8.377, 5.109, 9.299], [-5.533, -1.15, 9.265], [-8.129, 2.529, 9.265], [-10.017, -1.558, 9.265], [-3.646, 2.938, 9.265], [-7.421, -5.237, 9.265], [-1.05, -0.741, 9.265], [-6.241, 6.616, 9.265], [-3.434, 0.332, 9.265], [-6.03, 4.011, 9.265], [-7.917, -0.077, 9.265], [-1.546, 4.419, 9.265], [-5.322, -3.755, 9.265], [-10.513, 3.602, 9.265], [-4.142, 8.098, 9.265], [-6.371, -4.496, 7.108], [-8.967, -0.817, 7.108], [-2.596, 3.678, 7.108], [-4.484, -0.409, 7.108], [0.0, 0.0, 7.108], [-5.192, 7.357, 7.108], [-7.079, 3.27, 7.108], [-4.235, -2.989, 7.032], [-6.831, 0.69, 7.032], [-8.719, -3.397, 7.032], [-2.348, 1.098, 7.032], [-9.427, 4.368, 7.032], [-3.056, 8.864, 7.032], [-4.943, 4.777, 7.032], [-2.136, -1.507, 7.032], [-4.732, 2.171, 7.032], [-6.62, -1.916, 7.032], [-8.507, -6.003, 7.032], [-7.327, 5.85, 7.032], [-9.215, 1.763, 7.032], [-2.844, 6.258, 7.032]]}}], "notes_on_the_results": {"notes": ["some of the sheet's atoms lie about a bond's length from the contact's, so mixed states may lie in its gap"]}, "run_times": ["starting structure from the learned potential PET-MAD, 2 runs (123 to 144 atoms): 79 to 92 s each on 16 vCPUs (AMD EPYC, Intel Xeon).", "r²SCAN+rVV10 relaxation in our DFT code, 2 runs (123 to 144 atoms): 292 to 508 s each on 60 vCPUs (AMD EPYC).", "r²SCAN+rVV10 single point in our DFT code, 2 runs (123 to 144 atoms): 178 to 200 s each on 60 vCPUs (AMD EPYC, Intel Xeon).", "r²SCAN+rVV10 single points on the whole and its two parts in our DFT code, 2 runs (123 to 144 atoms): 122 to 169 s each on 60 vCPUs (AMD EPYC)."]}